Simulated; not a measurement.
{"formula": "NaCO2Br", "space_group": "C2/m", "property": "refractive index and optical absorption", "method": {"name": "r²SCAN by independent particles, moved to HSE06's gap, without excitons, local fields, phonons or spin–orbit coupling", "program": "dft", "known_error": "In our tests on 54 crystals with direct gaps over 1.2 eV, it missed the refractive index measured below the gap by 3% on average, while Abbe numbers were about a quarter too high, and absorption near the edge was often only half the measured."}, "notes": ["Local fields, which are strong in a molecule or a molecular ion, would lower the index most along its bonds, and can halve the birefringence, though they hardly changed a carbonate's.", "The remaining notes are on the crystal's structure and ground state.", "The gap in r²SCAN is typically 20 to 30% too narrow, by our tests."], "caution": "Some of these results are doubtful; see the notes after them.", "values": {"refractive_index_at_long_wavelengths": 1.55, "electronic_permittivity": 2.41, "refractive_index_at_589_nm": 1.57, "refractive_index_at_589_nm_by_polarisation": {"along b": 1.5, "at 54° from c": 1.51, "at 30° from a": 1.7}, "birefringence_at_long_wavelengths": 0.192, "birefringence_at_589_nm": 0.198, "abbe_number": 41, "onset_of_direct_absorption_at_1_per_μm_eV": 5.42, "onset_above_band_gap_eV": 0.12, "onset_of_direct_absorption_at_10_per_μm_eV": 6.39, "direct_absorption_at_589_nm_per_μm": 0, "efficiency_of_an_ideal_solar_cell_0.5_μm_thick_by_direct_absorption_percent": 0.0}, "structure": {"cell": {"a": 5.778, "b": 5.81, "c": 6.756, "beta": 113.35}, "sites": [["Na", "2a", 0, 0, 0], ["C", "2c", 0, 0, 0.5], ["O", "4i", 0.125, 0, 0.4015], ["Br", "2b", 0, 0.5, 0]], "relaxed_in": "r²SCAN", "starting_structure": "a calculated one from the Alexandria database"}, "ground_state": {"method": "r²SCAN", "program": "dft", "energy_above_hull_meV_per_atom": 34, "magnetic_order": "none"}, "notes_on_the_results": {"notes": ["Every transition is moved up by 0.63 eV, which makes the least direct gap 5.38 eV, as in HSE06. The band gap in HSE06 is 5.30 eV, and without phonons nothing is absorbed between the two.", "The transition across r²SCAN's least direct gap, at Γ, is allowed: its Kane energy 2|p|²/m is 2.22 eV, as a mean over polarisations. That is summed over the 2 transitions within about 0.03 eV of the lowest.", "Some polarisation reaches 1 per μm at 5.40 eV, and at 5.72 eV all of them do, a spread of 0.32 eV. The first polarisation lies along b and the last nearly perpendicular to the ab plane, 90° apart.", "Up to 12 eV, the mean ε₂, smoothed by 0.1 eV, has peaks of 1.2 at 6.9 eV, 11 at 10.1 eV and 2.4 at 11.2 eV.", "Spin–orbit coupling, which is left out, narrows the band gap by 0.09 eV, and may move the onsets by as much.", "The onsets share the error of HSE06's gap. In our tests on crystals other than halides to which it gave 4 to 6 eV, HSE06 missed 14 measured band gaps by 0.4 eV on average, nearly always too narrow, and 28 edges of absorption by as much, either way."]}, "run_times": {"this_property": ["HSE06 single point with band energies (5 atoms, 48 k-points, bands at 3 k-points): 5 s on 16 vCPUs (Intel Xeon).", "r²SCAN single point with independent-particle optics (5 atoms, 192 k-points, 37 bands, k·p interpolation between the k-points): 36 s on 4 vCPUs (Intel Xeon).", "r²SCAN single point with independent-particle optics (5 atoms, 192 k-points, 1 k-point for the optics, 13 empty bands): 10 s on 4 vCPUs (Intel Xeon).", "Together these used 4.4 vCPU-minutes."]}}